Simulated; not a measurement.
{"material": "amorphous B₀.₇Ga₀.₃O₁.₂₉N₀.₁₄ on GaAs", "family": "amorphous insulators on silicon, germanium and other cubic channels", "design": {"channel": "GaAs", "host": "B", "guest": "Ga", "share": 0.3, "nitrogen": 0.1}, "what": "one periodic stack of amorphous B₀.₇Ga₀.₃O₁.₂₉N₀.₁₄ and GaAs(001), with two interfaces", "formula": "Ga69As40B48N11O99", "method": "A stack is periodic, with two abrupt interfaces on GaAs(001), and has no native oxide, interlayer, hydrogen or fixed charge. Both of the channel's faces end in Ga. The insulator has just enough extra anions to take the electrons of the faces' cut bonds. The insulator was melted and quenched between the faces by the learned potential PET-MAD, with every mass set to 25 u, under restraints that keep the channel whole, its back bonds free of anions, the anions apart and the film unpolarised. Then r²SCAN relaxed it for up to about eight steps at one k-point, with the channel's inner planes held, and lined up the two sides by the potentials at their atoms. The insulator's edges are medians over 6 cells of the glass alone, which PET-MAD quenched and r²SCAN relaxed. They are from PBE0 with 1/ε∞ of exact exchange, in one snapshot of PET-MAD's zero-point and 300 K vibrations. The channel's edges are HSE06's at r²SCAN's lattice, with the valence edge raised as spin–orbit coupling raises r²SCAN's. The code is our DFT code, but for the channel's lattice and spin–orbit shift and the glass's ε∞, which are VASP's.", "check_against_measurements": {"summary": "This method failed its check, against internal photoemission from one group on 12 channels and photoemission from seven groups on silicon. Between channels, a change in the insulator's conduction edge over the channel's valence edge was 0.68 eV off (root mean square), where 0.5 was allowed and predicting no change gives 0.70. A change of insulator was 0.69 eV off for electrons, against 0.64, and 0.87 for holes, against 0.92. Without silica, both were about twice as far off as predicting no change. Against internal photoemission, the conduction edges of insulators other than silica lay 0.5 eV too low on silicon, on average, and 0.5 eV too high on germanium. Barriers for holes were 0.7 eV too high on average, and Al₂O₃'s and HfO₂'s on silicon 0.9 to 2.3 eV too high. Nine of the alloy channels weren't compared, SiGe among them. The channel's gap, which the barrier for electrons subtracts, is unchecked, as are the density, the permittivity and the bonds.", "properties": {}}, "caveats": ["The potential feels no long-range field, and it sets where the ions near the interface end up, and so the interface's dipole. Melting eight pairs again in r²SCAN moved their mean barriers by up to 0.7 eV, and the standard errors leave that out.", "A stack has a gap if r²SCAN gives it over 0.3 eV at its one k-point. The others are averaged in, and the mean is unsound if they are the majority.", "By our own rule, a cell is partly crystallised if its cations' strongest Bragg peak is over half a perfect crystal's. Glassy ones have 0.15 to 0.4 of it, and some lie between.", "The hybrid's gaps of these glasses can miss those of real films by about 2 eV either way. Silica's is 9.9 eV against a measured 8.9 (Afanas'ev and Stesmans, 2000)."], "this_stack": {"electron_barrier_ev": 3.307, "hole_barrier_ev": 2.617, "r2scan_gap_at_one_k_point_ev": 0.068}, "mean_of_all_stacks": {"electron_barrier_ev": 2.097, "hole_barrier_ev": 3.828, "percent_with_a_gap": 80.0}, "partly_crystallised": false, "strongest_bragg_peak_of_the_cations": 0.135, "mean_atom_of_the_channel_faces": {"bonds_to_insulator_anions": 2.125, "bonds_to_insulator_cations": 0.188, "bonds_along_the_face": 0.0, "share_with_under_four_bonds": 0.0}, "largest_force_left_ev_angstrom": 0.31, "quench_ps": 13.8, "structure_from_learned_potential": {"lattice_angstrom": [[11.336, 0.0, 0.0], [0.0, 11.336, 0.0], [0.0, 0.0, 34.961]], "sites_fractional": [["Ga", 0.9725, 0.974, 0.4102], ["Ga", 0.2572, 0.2562, 0.4058], ["Ga", 0.0331, 0.5304, 0.4074], ["Ga", 0.2623, 0.7404, 0.3959], ["Ga", 0.4726, 0.9758, 0.4103], ["Ga", 0.7391, 0.2479, 0.4026], ["Ga", 0.5285, 0.5275, 0.4193], ["Ga", 0.7365, 0.7509, 0.4017], ["As", 0.1266, 0.3794, 0.3665], ["As", 0.3743, 0.12, 0.3671], ["As", 0.121, 0.8759, 0.367], ["As", 0.3917, 0.6115, 0.3623], ["As", 0.6218, 0.387, 0.367], ["As", 0.876, 0.1195, 0.3665], ["As", 0.6198, 0.8853, 0.3639], ["As", 0.8772, 0.6246, 0.3663], ["Ga", 0.002, 0.2489, 0.3263], ["Ga", 0.2487, 0.0024, 0.3254], ["Ga", 0.9984, 0.7511, 0.3248], ["Ga", 0.2525, 0.4995, 0.3243], ["Ga", 0.5025, 0.2514, 0.327], ["Ga", 0.7507, 0.0021, 0.3242], ["Ga", 0.5031, 0.7505, 0.3241], ["Ga", 0.7497, 0.4984, 0.325], ["As", 0.125, 0.125, 0.2837], ["As", 0.375, 0.375, 0.2837], ["As", 0.125, 0.625, 0.2837], ["As", 0.375, 0.875, 0.2837], ["As", 0.625, 0.125, 0.2837], ["As", 0.875, 0.375, 0.2837], ["As", 0.625, 0.625, 0.2837], ["As", 0.875, 0.875, 0.2837], ["Ga", 0.0, 0.0, 0.2432], ["Ga", 0.25, 0.25, 0.2432], ["Ga", 0.0, 0.5, 0.2432], ["Ga", 0.25, 0.75, 0.2432], ["Ga", 0.5, 0.0, 0.2432], ["Ga", 0.75, 0.25, 0.2432], ["Ga", 0.5, 0.5, 0.2432], ["Ga", 0.75, 0.75, 0.2432], ["As", 0.125, 0.375, 0.2027], ["As", 0.375, 0.125, 0.2027], ["As", 0.125, 0.875, 0.2027], ["As", 0.375, 0.625, 0.2027], ["As", 0.625, 0.375, 0.2027], ["As", 0.875, 0.125, 0.2027], ["As", 0.625, 0.875, 0.2027], ["As", 0.875, 0.625, 0.2027], ["Ga", 0.0, 0.25, 0.1621], ["Ga", 0.25, 0.0, 0.1621], ["Ga", 0.0, 0.75, 0.1621], ["Ga", 0.25, 0.5, 0.1621], ["Ga", 0.5, 0.25, 0.1621], ["Ga", 0.75, 0.0, 0.1621], ["Ga", 0.5, 0.75, 0.1621], ["Ga", 0.75, 0.5, 0.1621], ["As", 0.125, 0.125, 0.1216], ["As", 0.375, 0.375, 0.1216], ["As", 0.125, 0.625, 0.1216], ["As", 0.375, 0.875, 0.1216], ["As", 0.625, 0.125, 0.1216], ["As", 0.875, 0.375, 0.1216], ["As", 0.625, 0.625, 0.1216], ["As", 0.875, 0.875, 0.1216], ["Ga", 0.9983, 0.0046, 0.0792], ["Ga", 0.2489, 0.2461, 0.0824], ["Ga", 0.9971, 0.5023, 0.0843], ["Ga", 0.2483, 0.7545, 0.0819], ["Ga", 0.505, 0.0042, 0.0807], ["Ga", 0.7439, 0.2483, 0.0785], ["Ga", 0.5015, 0.5, 0.0819], ["Ga", 0.7442, 0.7551, 0.0828], ["As", 0.11, 0.3665, 0.0466], ["As", 0.3815, 0.136, 0.0412], ["As", 0.1281, 0.8796, 0.0416], ["As", 0.3847, 0.6344, 0.0445], ["As", 0.6081, 0.3717, 0.0371], ["As", 0.871, 0.1317, 0.0349], ["As", 0.6293, 0.8789, 0.0397], ["As", 0.8694, 0.6262, 0.0461], ["Ga", 0.9692, 0.2932, 0.9978], ["Ga", 0.273, 0.9992, 0.003], ["Ga", 0.0028, 0.7384, 0.007], ["Ga", 0.2414, 0.5023, 0.0188], ["Ga", 0.449, 0.2824, 0.9928], ["Ga", 0.7848, 0.9652, 0.9977], ["Ga", 0.4808, 0.7775, 0.0002], ["Ga", 0.7448, 0.5025, 0.0069], ["B", 0.2664, 0.2135, 0.6434], ["O", 0.7005, 0.9753, 0.9508], ["O", 0.4877, 0.202, 0.9482], ["O", 0.84, 0.1334, 0.5697], ["B", 0.7506, 0.0857, 0.7804], ["O", 0.4063, 0.7709, 0.8252], ["O", 0.7962, 0.4962, 0.4956], ["O", 0.8727, 0.8439, 0.4302], ["O", 0.3327, 0.4085, 0.9832], ["O", 0.3829, 0.3774, 0.844], ["O", 0.4554, 0.3319, 0.4943], ["O", 0.7232, 0.5782, 0.6976], ["B", 0.3029, 0.86, 0.5911], ["O", 0.0562, 0.3996, 0.629], ["Ga", 0.8305, 0.1479, 0.7041], ["O", 0.4336, 0.3714, 0.9159], ["O", 0.395, 0.8176, 0.571], ["O", 0.4705, 0.7881, 0.6522], ["B", 0.8487, 0.6802, 0.5884], ["O", 0.6378, 0.4575, 0.451], ["O", 0.8106, 0.335, 0.5709], ["B", 0.9162, 0.0544, 0.5826], ["B", 0.1127, 0.1117, 0.4634], ["B", 0.112, 0.7567, 0.5007], ["O", 0.4676, 0.9564, 0.8427], ["O", 0.9126, 0.8727, 0.9811], ["O", 0.4688, 0.231, 0.8062], ["Ga", 0.8126, 0.4459, 0.6999], ["B", 0.3935, 0.5075, 0.579], ["Ga", 0.4893, 0.4131, 0.7411], ["B", 0.1582, 0.8018, 0.6418], ["O", 0.4571, 0.8675, 0.9052], ["O", 0.046, 0.0205, 0.6776], ["B", 0.4833, 0.8597, 0.8159], ["B", 0.6234, 0.0972, 0.4528], ["N", 0.238, 0.7714, 0.6119], ["B", 0.8421, 0.4941, 0.9462], ["Ga", 0.2474, 0.5633, 0.4663], ["O", 0.1133, 0.348, 0.8786], ["B", 0.4724, 0.2512, 0.913], ["O", 0.2584, 0.3372, 0.6336], ["B", 0.7335, 0.2901, 0.7447], ["O", 0.1688, 0.6205, 0.4226], ["O", 0.1988, 0.6227, 0.7267], ["O", 0.7217, 0.6773, 0.7589], ["B", 0.92, 0.7662, 0.4568], ["O", 0.1834, 0.1062, 0.9777], ["B", 0.7143, 0.8225, 0.6124], ["B", 0.0918, 0.2368, 0.8901], ["N", 0.2515, 0.4139, 0.4888], ["O", 0.5614, 0.863, 0.789], ["O", 0.7905, 0.4084, 0.7541], ["O", 0.8245, 0.2697, 0.4461], ["N", 0.6159, 0.4428, 0.5222], ["B", 0.5269, 0.8844, 0.6406], ["O", 0.7028, 0.1311, 0.4809], ["O", 0.6566, 0.8303, 0.5795], ["O", 0.3646, 0.3394, 0.4342], ["O", 0.9816, 0.9812, 0.9041], ["B", 0.1426, 0.6368, 0.958], ["Ga", 0.5253, 0.9182, 0.5695], ["B", 0.4855, 0.4759, 0.9011], ["O", 0.2551, 0.6981, 0.9531], ["Ga", 0.7715, 0.5334, 0.7885], ["B", 0.1485, 0.3593, 0.6099], ["O", 0.1811, 0.1757, 0.6677], ["B", 0.7325, 0.0337, 0.9176], ["Ga", 0.0054, 0.8615, 0.9361], ["N", 0.4925, 0.9872, 0.6204], ["O", 0.1541, 0.5279, 0.9342], ["O", 0.1531, 0.3243, 0.5733], ["N", 0.6541, 0.1295, 0.8055], ["O", 0.8663, 0.4135, 0.9786], ["O", 0.2977, 0.5972, 0.667], ["O", 0.8531, 0.2402, 0.5114], ["O", 0.0456, 0.2491, 0.9557], ["O", 0.9869, 0.1806, 0.8813], ["O", 0.67, 0.4685, 0.8221], ["O", 0.5322, 0.0085, 0.5278], ["O", 0.665, 0.9939, 0.8875], ["O", 0.2826, 0.9234, 0.8729], ["B", 0.7116, 0.9267, 0.682], ["B", 0.5014, 0.3935, 0.5246], ["O", 0.9463, 0.051, 0.6201], ["O", 0.7762, 0.5876, 0.5847], ["B", 0.1101, 0.7137, 0.8509], ["O", 0.5625, 0.5557, 0.7426], ["O", 0.1757, 0.1743, 0.9119], ["O", 0.7376, 0.2935, 0.7016], ["O", 0.6247, 0.1425, 0.4167], ["O", 0.8941, 0.5874, 0.8137], ["Ga", 0.5813, 0.085, 0.8507], ["Ga", 0.0039, 0.389, 0.678], ["O", 0.1198, 0.8451, 0.5292], ["Ga", 0.0539, 0.9903, 0.5135], ["N", 0.7415, 0.5671, 0.9577], ["O", 0.5881, 0.7317, 0.9614], ["B", 0.8325, 0.2384, 0.55], ["B", 0.5792, 0.2174, 0.7902], ["O", 0.8204, 0.1133, 0.9144], ["B", 0.524, 0.946, 0.4948], ["O", 0.1907, 0.8896, 0.9347], ["B", 0.1491, 0.5147, 0.7343], ["O", 0.0928, 0.5939, 0.8578], ["Ga", 0.4767, 0.7459, 0.4543], ["O", 0.9035, 0.4972, 0.9142], ["O", 0.1199, 0.7909, 0.8821], ["B", 0.3697, 0.4554, 0.8131], ["Ga", 0.378, 0.6862, 0.6236], ["O", 0.0927, 0.4919, 0.7668], ["N", 0.4884, 0.2067, 0.8749], ["O", 0.3555, 0.1514, 0.6294], ["O", 0.1278, 0.6027, 0.9978], ["Ga", 0.6983, 0.8468, 0.7624], ["N", 0.7933, 0.1754, 0.755], ["O", 0.6052, 0.2928, 0.7594], ["O", 0.1522, 0.4297, 0.7045], ["B", 0.4377, 0.6546, 0.8293], ["B", 0.6755, 0.4641, 0.4868], ["O", 0.5054, 0.8258, 0.4969], ["O", 0.8184, 0.7656, 0.6163], ["O", 0.9663, 0.9711, 0.5577], ["Ga", 0.31, 0.4822, 0.9361], ["Ga", 0.0429, 0.6004, 0.8007], ["O", 0.606, 0.683, 0.4263], ["O", 0.7863, 0.9698, 0.7804], ["O", 0.4089, 0.5963, 0.4549], ["Ga", 0.0485, 0.4847, 0.8939], ["O", 0.5509, 0.6321, 0.8407], ["Ga", 0.7467, 0.4688, 0.5537], ["B", 0.2007, 0.8703, 0.8946], ["O", 0.4271, 0.4073, 0.5563], ["N", 0.3566, 0.8718, 0.9807], ["B", 0.6629, 0.6063, 0.7298], ["O", 0.3533, 0.5718, 0.8243], ["O", 0.1068, 0.7447, 0.8142], ["O", 0.153, 0.1652, 0.4326], ["O", 0.1486, 0.1129, 0.5009], ["O", 0.1735, 0.7653, 0.6792], ["O", 0.2771, 0.5325, 0.5743], ["O", 0.0345, 0.7087, 0.9524], ["Ga", 0.6106, 0.8518, 0.9179], ["B", 0.0705, 0.1381, 0.6776], ["B", 0.1384, 0.1729, 0.9496], ["O", 0.0173, 0.0269, 0.4596], ["B", 0.7924, 0.2136, 0.4784], ["O", 0.669, 0.8708, 0.7122], ["Ga", 0.0386, 0.8222, 0.5784], ["O", 0.372, 0.4255, 0.7765], ["B", 0.3776, 0.0376, 0.6166], ["B", 0.4022, 0.9135, 0.875], ["O", 0.2852, 0.9811, 0.5982], ["Ga", 0.2992, 0.4351, 0.6772], ["O", 0.5888, 0.4701, 0.8827], ["B", 0.9323, 0.09, 0.8996], ["O", 0.4628, 0.5643, 0.6038], ["B", 0.6061, 0.5251, 0.8478], ["O", 0.4208, 0.5703, 0.9117], ["Ga", 0.2406, 0.4123, 0.5409], ["B", 0.8765, 0.5525, 0.4711], ["O", 0.7222, 0.7362, 0.9125], ["O", 0.4219, 0.3657, 0.6974], ["O", 0.9836, 0.2166, 0.6878], ["O", 0.185, 0.6672, 0.5012], ["B", 0.2254, 0.664, 0.6908], ["N", 0.5393, 0.0046, 0.4583], ["O", 0.3743, 0.8366, 0.4233], ["O", 0.9497, 0.6956, 0.5677], ["O", 0.6617, 0.8774, 0.6457], ["B", 0.3559, 0.3576, 0.4729], ["B", 0.0139, 0.9751, 0.6422], ["O", 0.7826, 0.0198, 0.6777], ["B", 0.2742, 0.816, 0.9568], ["O", 0.0269, 0.7869, 0.4732], ["B", 0.4439, 0.2729, 0.8422], ["B", 0.6869, 0.6718, 0.9436], ["N", 0.0572, 0.8671, 0.6292], ["O", 0.9681, 0.4998, 0.4547], ["O", 0.8509, 0.6717, 0.4654]]}, "structure_after_r2scan": {"lattice_angstrom": [[11.336, 0.0, 0.0], [0.0, 11.336, 0.0], [0.0, 0.0, 34.961]], "sites_fractional": [["Ga", 0.9712, 0.9789, 0.4074], ["Ga", 0.2567, 0.259, 0.404], ["Ga", 0.0336, 0.5331, 0.4061], ["Ga", 0.26, 0.7396, 0.3967], ["Ga", 0.4666, 0.9759, 0.4098], ["Ga", 0.7364, 0.2588, 0.408], ["Ga", 0.5165, 0.5232, 0.4173], ["Ga", 0.7336, 0.7476, 0.4008], ["As", 0.1239, 0.38, 0.3655], ["As", 0.3745, 0.1215, 0.3663], ["As", 0.1213, 0.877, 0.3662], ["As", 0.3891, 0.6123, 0.3605], ["As", 0.6235, 0.3853, 0.3647], ["As", 0.8723, 0.1268, 0.3667], ["As", 0.618, 0.8864, 0.3641], ["As", 0.877, 0.626, 0.365], ["Ga", 0.0002, 0.2493, 0.3261], ["Ga", 0.2491, 0.0024, 0.3254], ["Ga", 0.9994, 0.7519, 0.3247], ["Ga", 0.2502, 0.4976, 0.324], ["Ga", 0.5023, 0.25, 0.3266], ["Ga", 0.7503, 0.0041, 0.3251], ["Ga", 0.5044, 0.752, 0.3241], ["Ga", 0.7512, 0.5003, 0.3243], ["As", 0.125, 0.125, 0.2837], ["As", 0.375, 0.375, 0.2837], ["As", 0.125, 0.625, 0.2837], ["As", 0.375, 0.875, 0.2837], ["As", 0.625, 0.125, 0.2837], ["As", 0.875, 0.375, 0.2837], ["As", 0.625, 0.625, 0.2837], ["As", 0.875, 0.875, 0.2837], ["Ga", 0.0, 0.0, 0.2432], ["Ga", 0.25, 0.25, 0.2432], ["Ga", 0.0, 0.5, 0.2432], ["Ga", 0.25, 0.75, 0.2432], ["Ga", 0.5, 0.0, 0.2432], ["Ga", 0.75, 0.25, 0.2432], ["Ga", 0.5, 0.5, 0.2432], ["Ga", 0.75, 0.75, 0.2432], ["As", 0.125, 0.375, 0.2027], ["As", 0.375, 0.125, 0.2027], ["As", 0.125, 0.875, 0.2027], ["As", 0.375, 0.625, 0.2027], ["As", 0.625, 0.375, 0.2027], ["As", 0.875, 0.125, 0.2027], ["As", 0.625, 0.875, 0.2027], ["As", 0.875, 0.625, 0.2027], ["Ga", 0.0, 0.25, 0.1621], ["Ga", 0.25, 0.0, 0.1621], ["Ga", 0.0, 0.75, 0.1621], ["Ga", 0.25, 0.5, 0.1621], ["Ga", 0.5, 0.25, 0.1621], ["Ga", 0.75, 0.0, 0.1621], ["Ga", 0.5, 0.75, 0.1621], ["Ga", 0.75, 0.5, 0.1621], ["As", 0.125, 0.125, 0.1216], ["As", 0.375, 0.375, 0.1216], ["As", 0.125, 0.625, 0.1216], ["As", 0.375, 0.875, 0.1216], ["As", 0.625, 0.125, 0.1216], ["As", 0.875, 0.375, 0.1216], ["As", 0.625, 0.625, 0.1216], ["As", 0.875, 0.875, 0.1216], ["Ga", 0.9998, 0.0024, 0.0786], ["Ga", 0.2508, 0.2441, 0.0816], ["Ga", 0.9994, 0.5, 0.0834], ["Ga", 0.2504, 0.7512, 0.0816], ["Ga", 0.506, 0.0038, 0.0795], ["Ga", 0.7445, 0.2459, 0.0778], ["Ga", 0.5033, 0.497, 0.0814], ["Ga", 0.7461, 0.7531, 0.082], ["As", 0.1131, 0.3639, 0.0451], ["As", 0.3807, 0.1327, 0.039], ["As", 0.1285, 0.8736, 0.041], ["As", 0.3852, 0.6295, 0.0436], ["As", 0.6056, 0.3657, 0.0361], ["As", 0.8719, 0.1268, 0.0344], ["As", 0.6294, 0.8755, 0.0386], ["As", 0.8702, 0.6227, 0.0447], ["Ga", 0.9707, 0.2876, 0.9973], ["Ga", 0.2724, 0.9905, 0.0017], ["Ga", 0.0061, 0.7309, 0.0052], ["Ga", 0.2459, 0.4968, 0.0155], ["Ga", 0.4473, 0.278, 0.9888], ["Ga", 0.7869, 0.9592, 0.9963], ["Ga", 0.4807, 0.771, 0.9991], ["Ga", 0.7437, 0.4964, 0.0069], ["B", 0.2769, 0.1868, 0.6441], ["O", 0.7023, 0.963, 0.9492], ["O", 0.4847, 0.1952, 0.9445], ["O", 0.9132, 0.1787, 0.5782], ["B", 0.7518, 0.0597, 0.7805], ["O", 0.4097, 0.7457, 0.8207], ["O", 0.7784, 0.508, 0.4886], ["O", 0.8693, 0.8515, 0.425], ["O", 0.3363, 0.4078, 0.9783], ["O", 0.3774, 0.3545, 0.8371], ["O", 0.4484, 0.3217, 0.4912], ["O", 0.7459, 0.5511, 0.6964], ["B", 0.3192, 0.8292, 0.5859], ["O", 0.0646, 0.3581, 0.6315], ["Ga", 0.8469, 0.121, 0.7061], ["O", 0.4298, 0.3599, 0.9092], ["O", 0.41, 0.7897, 0.5646], ["O", 0.4976, 0.7574, 0.6512], ["B", 0.8511, 0.6759, 0.5812], ["O", 0.6246, 0.4413, 0.4463], ["O", 0.8445, 0.3468, 0.5494], ["B", 0.9497, 0.0705, 0.5868], ["B", 0.1095, 0.1152, 0.4599], ["B", 0.1071, 0.771, 0.4944], ["O", 0.4686, 0.9314, 0.8397], ["O", 0.9164, 0.8692, 0.9801], ["O", 0.47, 0.2058, 0.802], ["Ga", 0.8345, 0.4201, 0.7025], ["B", 0.3974, 0.4857, 0.5791], ["Ga", 0.5009, 0.3789, 0.7353], ["B", 0.1687, 0.7725, 0.6359], ["O", 0.4545, 0.8494, 0.9029], ["O", 0.0848, 0.9873, 0.6764], ["B", 0.4807, 0.8385, 0.811], ["B", 0.6169, 0.1, 0.4524], ["N", 0.2638, 0.7476, 0.6114], ["B", 0.8388, 0.4808, 0.9459], ["Ga", 0.2459, 0.5697, 0.468], ["O", 0.1186, 0.3404, 0.8796], ["B", 0.4679, 0.2397, 0.9086], ["O", 0.2704, 0.3083, 0.6315], ["B", 0.7451, 0.2681, 0.7456], ["O", 0.1713, 0.6166, 0.4213], ["O", 0.1901, 0.5954, 0.724], ["O", 0.7065, 0.6578, 0.7547], ["B", 0.9172, 0.7718, 0.4508], ["O", 0.1737, 0.0928, 0.9777], ["B", 0.7286, 0.8185, 0.6079], ["B", 0.0935, 0.2286, 0.8902], ["N", 0.2513, 0.4184, 0.4886], ["O", 0.5501, 0.8509, 0.7818], ["O", 0.797, 0.3871, 0.7558], ["O", 0.8299, 0.2627, 0.4509], ["N", 0.611, 0.4325, 0.5182], ["B", 0.5391, 0.86, 0.6388], ["O", 0.7015, 0.1205, 0.4804], ["O", 0.6751, 0.8298, 0.5743], ["O", 0.3584, 0.3514, 0.4315], ["O", 0.9863, 0.9752, 0.9025], ["B", 0.1459, 0.6316, 0.9555], ["Ga", 0.5319, 0.8977, 0.5656], ["B", 0.4803, 0.4605, 0.8912], ["O", 0.261, 0.6901, 0.9507], ["Ga", 0.7942, 0.5337, 0.7838], ["B", 0.1562, 0.3284, 0.61], ["O", 0.2, 0.1618, 0.6728], ["B", 0.7327, 0.0195, 0.9156], ["Ga", 0.0105, 0.8594, 0.9357], ["N", 0.4925, 0.9556, 0.6181], ["O", 0.1549, 0.5265, 0.9299], ["O", 0.158, 0.3042, 0.5724], ["N", 0.6556, 0.1053, 0.8049], ["O", 0.8644, 0.4049, 0.9791], ["O", 0.3041, 0.5676, 0.6673], ["O", 0.8774, 0.1718, 0.5112], ["O", 0.0455, 0.2428, 0.955], ["O", 0.9874, 0.1756, 0.8808], ["O", 0.7328, 0.4932, 0.8291], ["O", 0.5293, 0.0032, 0.5271], ["O", 0.6635, 0.9773, 0.8861], ["O", 0.2821, 0.8957, 0.8679], ["B", 0.7237, 0.9121, 0.6788], ["B", 0.4983, 0.3795, 0.522], ["O", 0.9823, 0.0459, 0.6229], ["O", 0.7776, 0.5839, 0.5783], ["B", 0.1073, 0.6979, 0.8494], ["O", 0.5649, 0.5239, 0.7314], ["O", 0.1754, 0.1631, 0.912], ["O", 0.7563, 0.2678, 0.7027], ["O", 0.6211, 0.1512, 0.417], ["O", 0.9274, 0.6107, 0.7783], ["Ga", 0.5764, 0.0636, 0.8493], ["Ga", 0.0221, 0.3503, 0.6817], ["O", 0.0955, 0.8615, 0.5217], ["Ga", 0.032, 0.016, 0.5124], ["N", 0.7379, 0.5544, 0.9567], ["O", 0.5875, 0.7216, 0.9605], ["B", 0.8758, 0.2352, 0.5455], ["B", 0.5825, 0.1921, 0.7882], ["O", 0.8189, 0.1001, 0.9113], ["B", 0.5248, 0.9468, 0.4932], ["O", 0.1958, 0.8796, 0.931], ["B", 0.1666, 0.481, 0.7356], ["O", 0.0618, 0.5838, 0.8542], ["Ga", 0.4797, 0.7435, 0.4527], ["O", 0.8994, 0.4794, 0.9137], ["O", 0.1138, 0.7746, 0.8807], ["B", 0.369, 0.4306, 0.8055], ["Ga", 0.3929, 0.6572, 0.6274], ["O", 0.1314, 0.4581, 0.7711], ["N", 0.4832, 0.1886, 0.8711], ["O", 0.3517, 0.1155, 0.627], ["O", 0.131, 0.5953, 0.9949], ["Ga", 0.6909, 0.8251, 0.7579], ["N", 0.8018, 0.1506, 0.7564], ["O", 0.6149, 0.2679, 0.758], ["O", 0.1706, 0.3941, 0.7064], ["B", 0.437, 0.6279, 0.8205], ["B", 0.6638, 0.4583, 0.4819], ["O", 0.5238, 0.8248, 0.4932], ["O", 0.8308, 0.7574, 0.6115], ["O", 0.9596, 0.9827, 0.5587], ["Ga", 0.3104, 0.476, 0.9302], ["Ga", 0.0712, 0.5873, 0.7948], ["O", 0.6022, 0.6755, 0.4231], ["O", 0.7827, 0.9432, 0.7779], ["O", 0.4062, 0.5976, 0.4535], ["Ga", 0.0433, 0.4741, 0.8928], ["O", 0.5531, 0.5988, 0.8251], ["Ga", 0.7471, 0.4684, 0.5463], ["B", 0.1995, 0.8519, 0.8913], ["O", 0.4277, 0.3878, 0.5544], ["N", 0.3582, 0.8659, 0.9787], ["B", 0.6677, 0.579, 0.7246], ["O", 0.3496, 0.5481, 0.8154], ["O", 0.1372, 0.7242, 0.8137], ["O", 0.1523, 0.1606, 0.4279], ["O", 0.141, 0.1247, 0.4974], ["O", 0.1618, 0.7252, 0.6726], ["O", 0.2821, 0.5148, 0.5747], ["O", 0.0387, 0.7058, 0.951], ["Ga", 0.6078, 0.8382, 0.9168], ["B", 0.0955, 0.1065, 0.6812], ["B", 0.1358, 0.1628, 0.9493], ["O", 0.0132, 0.0314, 0.4565], ["B", 0.8013, 0.1885, 0.4796], ["O", 0.6697, 0.8614, 0.7079], ["Ga", 0.0261, 0.8278, 0.5724], ["O", 0.3811, 0.3996, 0.7691], ["B", 0.3782, 0.0056, 0.6125], ["B", 0.4014, 0.8897, 0.8716], ["O", 0.295, 0.9521, 0.5896], ["Ga", 0.31, 0.4038, 0.676], ["O", 0.5839, 0.4511, 0.873], ["B", 0.9338, 0.0825, 0.8981], ["O", 0.4706, 0.5352, 0.6044], ["B", 0.6252, 0.5165, 0.8421], ["O", 0.4156, 0.5568, 0.9004], ["Ga", 0.242, 0.3974, 0.5407], ["B", 0.864, 0.561, 0.466], ["O", 0.7146, 0.7188, 0.9096], ["O", 0.4343, 0.3264, 0.6919], ["O", 0.0041, 0.1771, 0.6934], ["O", 0.1914, 0.6914, 0.4975], ["B", 0.219, 0.6319, 0.6878], ["N", 0.5283, 0.0126, 0.4575], ["O", 0.3741, 0.8345, 0.4222], ["O", 0.945, 0.6985, 0.5577], ["O", 0.6756, 0.8688, 0.6415], ["B", 0.3514, 0.3606, 0.471], ["B", 0.0443, 0.9551, 0.6406], ["O", 0.8044, 0.9982, 0.676], ["B", 0.279, 0.8085, 0.954], ["O", 0.0282, 0.7817, 0.4639], ["B", 0.44, 0.2509, 0.8374], ["B", 0.6838, 0.6584, 0.942], ["N", 0.0754, 0.8495, 0.6222], ["O", 0.9562, 0.5043, 0.4512], ["O", 0.842, 0.6809, 0.4592]]}, "definitions": "The barrier for holes is the channel's valence edge less the insulator's, and that for electrons is the insulator's conduction edge less the channel's. By our own rule, the glass's valence edge passes over one filled level for every 20 anions, which in oxides usually puts it 0.2 to 0.7 eV under the highest, and with nitrogen can put it further. Its conduction edge passes over up to as many empty levels that are spread over fewer than ten atoms.", "run_times": ["r²SCAN and HSE06 on the channel's crystal in our DFT code (8 atoms): 46 s on 16 vCPUs (Intel Xeon).", "melt, quench and vibrations of the glass with PET-MAD, 6 runs (131 atoms): 2,959 to 3,102 s each on 4 vCPUs (AMD EPYC).", "r²SCAN relaxation of the glass in our DFT code, 6 runs (131 atoms): 230 to 887 s each on 16 vCPUs (AMD EPYC, Intel Xeon).", "levels of the glass in our DFT code, once with HSE06 and twice with dielectric-dependent PBE0, 6 runs (131 atoms): 366 to 806 s each on 16 vCPUs (AMD EPYC, Intel Xeon).", "melt and quench of the insulator on the channel with PET-MAD, 10 runs (267 atoms): 1,077 to 2,590 s each on 16 vCPUs (AMD EPYC).", "r²SCAN relaxation of the stack in our DFT code, 10 runs (267 atoms): 258 to 478 s each on 16 vCPUs (AMD EPYC, Intel Xeon)."]}